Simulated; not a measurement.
{"formula": "Ba3SrRhO6", "space_group": "R-3c", "property": "refractive index and optical absorption", "method": {"name": "r²SCAN by independent particles, moved to HSE06's gap, without excitons, local fields, phonons or spin–orbit coupling", "program": "dft"}, "notes": ["Optical spectrum by independent particles, in the DFT code with r²SCAN, without excitons, local fields, phonons or spin–orbit coupling. Every transition is moved up by 1.34 eV, which makes the least direct gap 1.43 eV, as in HSE06. That is also its band gap.", "The remaining notes are on the crystal's structure and ground state.", "r²SCAN can choose the wrong magnetic order, or give one to a crystal that really has none."], "caution": "Some of these results are doubtful; see the notes after them.", "structure": {"cell": {"a": 10.25, "c": 12.113}, "sites": [["Ba", "18e", 0.3651, 0, 0.25], ["Sr", "6a", 0, 0, 0.25], ["Rh", "6b", 0, 0, 0], ["O", "36f", 0.02, 0.172, 0.4002]], "relaxed_in": "r²SCAN", "starting_structure": "a guess, made by putting other elements into another crystal's structure, and relaxing or resizing it with learned potentials"}, "values": {"refractive_index_at_589_nm": null, "onset_of_direct_absorption_at_1_per_μm_eV": null}, "ground_state": {"method": "r²SCAN", "program": "dft", "energy_above_hull_meV_per_atom": 0, "magnetic_order": "ferromagnetic", "kind_of_order_is_decided_in_this_method": false}, "notes_on_the_results": {"notes": ["The unshifted direct gap is under 0.15 eV. The dipoles grow as one over that gap, and a shift doesn't shrink them, so the absorption near the edge can be far too high. So none of the figures in these notes is given as a value.", "The transition across r²SCAN's least direct gap, at Γ, is forbidden or nearly so: its Kane energy 2|p|²/m is under 0.01 eV. No transition at that point up to 3.0 eV higher has a mean Kane energy of 1 eV.", "Averaged over polarisations, absorption reaches 1 per μm (10⁴ cm⁻¹) at 1.62 eV, which is 0.18 eV above the band gap of 1.43 eV, and 10 per μm at 1.69 eV. At 589 nm (2.10 eV) it is 0.43 per μm.", "Some polarisation reaches 1 per μm at 1.48 eV, and at 1.63 eV all of them do, a spread of 0.15 eV. By axis, it is first reached at 1.61 eV across c and 1.62 eV along c. In between, the strongest absorption falls back to 1.2 per μm, at 1.59 eV.", "Up to 8 eV, the mean ε₂ has peaks of 4.0 at 1.8 eV, 1.6 at 3.1 eV, 4.7 at 5.5 eV and 8.2 at 7.0 eV.", "With the ions held, the mean permittivity is 5.00 in the static limit, for a long-wave index of 2.24 and a birefringence of 0.126. At 589 nm the mean refractive index is 1.85 (1.81 across c and 1.92 along c), with a birefringence of 0.305. That photon's energy lies above the direct gap, so the index there is the real part of a complex one, and can change fast with the wavelength. The mean index rises by 0.5715 from 656 to 486 nm, for an Abbe number of 1.5, which doesn't count, since the crystal absorbs at or near those wavelengths.", "Sunlight (AM1.5G) offers 31.5 mA/cm² above the band gap of 1.43 eV, of which a film 500 nm thick on a mirror, with no reflection at its front, absorbs 18.8. With only the radiative loss of a perfect absorber with that gap, the film's efficiency would be 19.4%.", "The shift exceeds the gap that it corrects, so the strength of the absorption near the edge is uncertain. In a magnet one shift for all transitions is crude, and those within an ion's own shell, which colour many such crystals, are missing. Its magnetic order, with its orbitals, has less symmetry than the given structure, and so adds to any difference between polarisations. Domains, or warmth, would average that part out.", "The order of its spins splits polarisations that the given structure makes alike, so the spread of the onsets is unsure, and the birefringence may owe something to that order.", "HSE06 can hold up moments and open a false gap in a compound of a 4d or 5d metal that is really a metal, as many ruthenates and molybdates are.", "The remaining notes are on the crystal's structure and ground state.", "The magnetic order is undecided, since the lowest states are too close to rank with confidence.", "A distortion to a lower symmetry strains the crystal by up to 0.6% and shifts atoms by up to 0.04 Å, which is averaged out in the structure that is given.", "Without a U, the gap in r²SCAN of a compound with moments on an open d shell can be several times too narrow.", "The ground state leaves out spin–orbit coupling, which is strong on Rh, and can change or remove the moments, and with them the order and any gap."], "on_the_method": {"known_error": "Our tests don't cover a spectrum that fails its checks."}}, "run_times": {"this_property": ["HSE06 single point with band energies (22 atoms, 3×3×3 k-mesh, bands at 7 k-points, spin-polarised): 2.3 min on 16 vCPUs (AMD EPYC).", "r²SCAN single point with independent-particle optics, 2 runs (22 atoms, 250 k-points, spin-polarised): 93 s (1 k-point for the optics, 77 empty bands) and 58 min (125 empty bands) on 16 vCPUs (AMD EPYC).", "Together these used 17 vCPU-hours."]}}